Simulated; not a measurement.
{"formula": "SrY2F8", "space_group": "P4/mmm", "property": "band gap", "method": {"name": "HSE06, without phonons or spin–orbit coupling, but for the values that name the coupling", "program": "dft"}, "caution": "The crystal's structure or ground state is in some doubt; see the notes after the results.", "values": {"band_gap_eV": 8.98, "gap_type": "direct", "valence_top_at": "Γ", "conduction_bottom_at": "Γ", "least_direct_gap_eV": 8.98, "band_gap_with_spin_orbit_eV": 8.98}, "structure": {"cell": {"a": 5.383, "c": 5.855}, "sites": [["Sr", "1a", 0, 0, 0], ["Y", "2e", 0, 0.5, 0.5], ["F", "8r", 0.2444, 0.2444, 0.2843]], "relaxed_in": "r²SCAN", "starting_structure": "a calculated one from the Alexandria database"}, "ground_state": {"method": "r²SCAN", "program": "dft", "energy_above_hull_meV_per_atom": 91, "band_gap_eV": 7.54, "magnetic_order": "none"}, "notes_on_the_results": {"notes": ["Spin–orbit coupling doesn't change the gap in r²SCAN on this structure, and so is taken not to change HSE06's.", "The remaining notes are on the crystal's structure and ground state.", "Another structure of this formula, one built by analogy with a form of BaY₂F₈, in space group C2/m, lies 68 meV per atom below the crystal."], "on_the_method": {"known_error": "In our tests on 19 halides to which it gave over 6 eV, HSE06 was 2 eV narrower than the measured gap on average."}}, "run_times": {"this_property": ["HSE06 single point (11 atoms, 32 k-points): 6 s on 16 vCPUs (AMD EPYC).", "r²SCAN+SOC single point with band energies (11 atoms, 54 k-points, with a search for the band edges over many further k-points): 8 s on 16 vCPUs (AMD EPYC).", "Together these used 3.7 vCPU-minutes.", "Of these, the runs added for a study of the band edges with spin–orbit coupling (methods run: r²SCAN+SOC) used 2.1 vCPU-minutes.", "A calculation may also rest on runs that weren't added for it."]}}